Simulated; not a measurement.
{"material": "BaCu8P4", "space_group": "I4/m (87)", "method": "Plane-wave PAW DFT in our DFT code, on a perfect, fully ordered crystal, which may really be disordered, or stable only at another pressure or temperature. The main method, r²SCAN, relaxed it at 0 K within its space group, and searched its primitive cell for a lower electronic or magnetic state. Its Fermi surface is in r²SCAN, PBEsol, LAK (the meta-GGA of Lebeda, Aschebrock and Kümmel), HSE06 and r²SCAN with spin–orbit coupling, all from that structure and any moments, with no further search. Spin–orbit coupling is left out unless it's named. The interpolated bands were cut into sheets at a row of energies, for a thermal mean at 295 K, and Chambers's formula was summed over the electrons' semiclassical orbits on them, without magnetic breakdown. Except in any section on phonons, the scattering isn't calculated. Every state is assumed to have either the same mean free path λ or the same relaxation time, whose size then cancels from the weak-field Hall coefficient. In r²SCAN, PBEsol, LAK and r²SCAN with spin–orbit coupling the sheets are the program's coarser ones, since the run with the usual ones failed. The Hall tensors for assumed scattering in r²SCAN, PBEsol, LAK and r²SCAN with spin–orbit coupling, at 295 K, and any bands' parts of them, come instead from further runs, in which our own code summed the weak-field limit of Chambers's formula over the sheets' triangles, with no orbits. Those sheets were cut at the usual accuracy, though in PBEsol without the program's optional refinement.", "definitions": "The Hall tensor R is that of E = (R B) × J, and is negative for electrons. Its mean is a third of its trace. The Hall density is 1/|eR|, from that mean, and counts the carriers only for a single round pocket. ρλ is the resistivity times an equal path, and its mean is that of the mean conductivity. The Hall mobility is the size of the mean R over the mean resistivity, so in an anisotropic metal it mixes directions. It's left out where the anisotropy is extreme, or puts it above the mobility for every choice of axes. The ballistic conductance is per area of the named plane. x lies along a, y in the plane of a and b, and z at right angles to both.", "tests": "Our tests, as shares of a Hall tensor's largest component (or of 0.5e-10 m³/C, if that is more), for assumed scattering: in the main method, finer meshes and sheets moved about 4,000 metals' tensors at 0 K by a median 0.3%, about one in 100 by over 10%, and the worst by 56%. Our own sum over the triangles stands in for the orbits where the usual sheets failed, where ρλ differs over tenfold between directions, or where the tensors at 0 and 295 K lie very far apart. In PBEsol, VASP with BoltzTraP2 repeated 131 cells of up to 8 atoms within a median 2.5% for equal paths and 5% for equal times, though a tenth were over about 20% off, and the worst 73%. The finer settings moved the mean transverse magnetoresistance at 100 T nm by a median 0.3% of itself and up to 20%, where it's over 0.001%. HSE06's k-mesh is twice as coarse as the others', and neither it nor the phonons' meshes were tested.", "lab_check": "Our Hall coefficients missed their lab check, which was fixed beforehand for equal paths. In 15 nonmagnetic compounds at room temperature, two of them silicides and none an aluminide, the main method's differed from the measured ones by a median 59%, with one sign wrong, and 5 of 14 elements' signs were wrong too. For equal times the compounds' differed by 57%, with no sign wrong. With the phonons' own scattering they differed by 39%, with no sign wrong, in the 14 that gave a value. Most of the measurements are of films or were read off figures, and three doubtful ones were left out. Other studies of three of our worst misses, which we looked for only afterwards, differ from those used by up to tenfold and lie nearer to ours, so these figures may overstate our errors up to twofold.", "doubts": ["Some of these results are doubtful; see the notes after them."], "with_the_phonons'_scattering": "Its phonons weren't calculated, so its stability is unchecked too.", "Hall_coefficient_at_295_K_for_assumed_scattering_1e-10_m3_C": {"r²SCAN": {"equal_mean_free_paths": {"field along a": 4.06, "field along c": 2.67, "mean": 3.6}, "equal_relaxation_times": {"field along a": 3.02, "field along c": 9.35, "mean": 5.12}}, "PBEsol": {"equal_mean_free_paths": {"field along a": 4.07, "field along c": 1.4, "mean": 3.18}, "equal_relaxation_times": {"field along a": 3.13, "field along c": 7.42, "mean": 4.56}}, "LAK": {"equal_mean_free_paths": {"field along a": 4.07, "field along c": 2.75, "mean": 3.63}, "equal_relaxation_times": {"field along a": 2.87, "field along c": 9.89, "mean": 5.21}}, "HSE06": {"equal_mean_free_paths": {"field along a": 4.08, "field along c": 4.87, "mean": 4.34}, "equal_relaxation_times": {"field along a": 3.43, "field along c": 11.4, "mean": 6.08}}, "r²SCAN with spin–orbit coupling": {"equal_mean_free_paths": {"field along a": 3.68, "field along c": 4.13, "mean": 3.83}, "equal_relaxation_times": {"field along a": 2.69, "field along c": 10.4, "mean": 5.27}}}, "its_mean_for_equal_paths": {"sign": "All 5 methods with a value have it positive, though they share that assumption.", "range_across_methods_1e-10_m3_C": 1.16, "as_percent_of_their_mean_size": 31.0}, "from_that_mean": {"r²SCAN": {"sign": "as of holes", "Hall_density_1e22_per_cm3": 1.74, "Hall_density_per_atom": 0.263, "Hall_mobility_for_each_nm_of_path_cm2_V_s": 1.72}, "PBEsol": {"sign": "as of holes", "Hall_density_1e22_per_cm3": 1.96, "Hall_density_per_atom": 0.298, "Hall_mobility_for_each_nm_of_path_cm2_V_s": 1.54}, "LAK": {"sign": "as of holes", "Hall_density_1e22_per_cm3": 1.72, "Hall_density_per_atom": 0.261, "Hall_mobility_for_each_nm_of_path_cm2_V_s": 1.71}, "HSE06": {"sign": "as of holes", "Hall_density_1e22_per_cm3": 1.44, "Hall_density_per_atom": 0.218, "Hall_mobility_for_each_nm_of_path_cm2_V_s": 2.0}, "r²SCAN with spin–orbit coupling": {"sign": "as of holes", "Hall_density_1e22_per_cm3": 1.63, "Hall_density_per_atom": 0.247, "Hall_mobility_for_each_nm_of_path_cm2_V_s": 1.79}}, "by_band_in_r²SCAN_for_equal_paths": {"about": "The bands near the Fermi level, upwards in energy, but for those with next to no part. Two that a screw axis sticks together on a face of the zone count as one.", "bands": [{"percent_of_the_conductivity": 9.8, "part_of_the_mean_Hall_coefficient_1e-10_m3_C": 2.49}, {"percent_of_the_conductivity": 29.6, "part_of_the_mean_Hall_coefficient_1e-10_m3_C": -1.18}, {"percent_of_the_conductivity": 31.4, "part_of_the_mean_Hall_coefficient_1e-10_m3_C": 1.59}, {"percent_of_the_conductivity": 29.2, "part_of_the_mean_Hall_coefficient_1e-10_m3_C": 0.698}]}, "magnetoresistance": {"about": "The rise of the resistivity in a field, in % and to no finer than 0.001, for equal paths. It depends only on the field times the path. A mean is over fields and currents along x, y and z. These values have no lab check.", "transverse_mean": {"r²SCAN": {"100 T nm": 2.5, "1000 T nm": 50.0}, "PBEsol": {"100 T nm": 2.4, "1000 T nm": 50.0}, "LAK": {"100 T nm": 2.5, "1000 T nm": 50.0}, "HSE06": {"100 T nm": 2.6, "1000 T nm": 50.0}, "r²SCAN with spin–orbit coupling": {"100 T nm": 2.1, "1000 T nm": 48.0}}, "longitudinal_mean": {"r²SCAN": {"100 T nm": 1.3, "1000 T nm": 23.0}, "PBEsol": {"100 T nm": 1.4, "1000 T nm": 23.0}, "LAK": {"100 T nm": 1.3, "1000 T nm": 23.0}, "HSE06": {"100 T nm": 1.4, "1000 T nm": 25.0}, "r²SCAN with spin–orbit coupling": {"100 T nm": 1.0, "1000 T nm": 21.0}}, "in_r²SCAN_at_100_T_nm": {"field along x": {"current along x": 1.9, "current along y": 4.6, "current along z": 0.85}, "field along y": {"current along x": 4.6, "current along y": 1.8, "current along z": 0.85}, "field along z": {"current along x": 2.0, "current along y": 2.0, "current along z": 0.24}}}, "Fermi_surface": {"r²SCAN": {"rho_lambda_1e-16_ohm_m2": {"along a": 31.5, "along c": 12.6, "mean": 20.9}, "mean_speed_1e5_m_s": 4.99, "ballistic_conductance_1e15_S_m2": {"(001)": 0.483, "(100)": 0.269, "(110)": 0.273, "(101)": 0.469, "(111)": 0.457}}, "PBEsol": {"rho_lambda_1e-16_ohm_m2": {"along a": 30.3, "along c": 12.6, "mean": 20.6}, "mean_speed_1e5_m_s": 4.85, "ballistic_conductance_1e15_S_m2": {"(001)": 0.485, "(100)": 0.277, "(110)": 0.282, "(101)": 0.472, "(111)": 0.46}}, "LAK": {"rho_lambda_1e-16_ohm_m2": {"along a": 32.0, "along c": 12.6, "mean": 21.2}, "mean_speed_1e5_m_s": 4.86, "ballistic_conductance_1e15_S_m2": {"(001)": 0.481, "(100)": 0.265, "(110)": 0.269, "(101)": 0.466, "(111)": 0.453}}, "HSE06": {"rho_lambda_1e-16_ohm_m2": {"along a": 34.4, "along c": 12.4, "mean": 21.7}, "mean_speed_1e5_m_s": 6.2, "ballistic_conductance_1e15_S_m2": {"(001)": 0.483, "(100)": 0.251, "(110)": 0.255, "(101)": 0.466, "(111)": 0.452}}, "r²SCAN with spin–orbit coupling": {"rho_lambda_1e-16_ohm_m2": {"along a": 33.1, "along c": 12.6, "mean": 21.4}, "mean_speed_1e5_m_s": 4.89, "ballistic_conductance_1e15_S_m2": {"(001)": 0.481, "(100)": 0.258, "(110)": 0.263, "(101)": 0.465, "(111)": 0.452}}}, "at_0_K": {"Hall_coefficient_1e-10_m3_C": {"r²SCAN": {"equal_mean_free_paths": {"field along a": 4.27, "field along c": 1.5, "mean": 3.34}, "equal_relaxation_times": {"field along a": 3.3, "field along c": 9.31, "mean": 5.3}}}, "largest_change_of_a_component_with_finer_meshes_and_sheets_in_r²SCAN": {"equal_mean_free_paths": {"1e-10_m3_C": 0.009, "percent_of_the_largest_component": 0.2}, "equal_relaxation_times": {"1e-10_m3_C": 0.013, "percent_of_the_largest_component": 0.1}}}, "copper_calculated_likewise": {"Hall_coefficient_at_295_K_1e-10_m3_C": {"with_the_phonons'_scattering": {"r²SCAN": -0.399, "PBEsol": -0.389, "RPBE": -0.477}, "equal_mean_free_paths": {"r²SCAN": -0.357, "PBEsol": -0.358, "LAK": -0.35, "HSE06": -0.375}, "equal_relaxation_times": {"r²SCAN": -0.452, "PBEsol": -0.453, "LAK": -0.444, "HSE06": -0.472}}, "transverse_magnetoresistance_at_100_T_nm_percent": {"r²SCAN": 0.027, "PBEsol": 0.027, "LAK": 0.027, "HSE06": 0.028}}, "structure_in_r²SCAN": {"conventional_cell": {"lengths_A": [10.1403, 10.1403, 3.8358], "angles_deg": [90.0, 90.0, 90.0]}, "primitive_vectors_A": [[-5.0702, 5.0702, 1.9179], [5.0702, -5.0702, 1.9179], [5.0702, 5.0702, -1.9179]], "fractional_sites": [["Ba", 0.0, 0.0, 0.0], ["Cu", 0.3662, 0.0128, 0.3791], ["Cu", 0.6338, 0.9872, 0.6209], ["Cu", 0.0128, 0.6338, 0.6466], ["Cu", 0.9872, 0.3662, 0.3534], ["Cu", 0.6604, 0.2286, 0.889], ["Cu", 0.3396, 0.7714, 0.111], ["Cu", 0.2286, 0.3396, 0.5682], ["Cu", 0.7714, 0.6604, 0.4318], ["P", 0.4236, 0.2329, 0.6565], ["P", 0.5764, 0.7671, 0.3435], ["P", 0.2329, 0.5764, 0.8093], ["P", 0.7671, 0.4236, 0.1907]]}, "notes_on_the_results": {"doubts": ["In HSE06 the program warned of a possible lower state, with a gap or unpaired spins, though true metals can get that warning too. None was searched for.", "In r²SCAN its ρλ differs 2.5-fold between directions, so a polycrystal's Hall coefficient can lie far from this mean."]}, "run_times": ["relaxation of the crystal in our DFT code, with no result as it ran out of memory: 622 s on 32 vCPUs (AMD EPYC).", "r²SCAN relaxation of the crystal, with a search for lower electronic states, in our DFT code (13 atoms): 113 s on one H100.", "r²SCAN Fermi sheets at 295 K, with their orbits in a magnetic field, in our DFT code, in which at least one calculation stopped for want of memory: 226 s on 16 vCPUs (AMD EPYC).", "r²SCAN Fermi sheets at 295 K, with their orbits in a magnetic field, in our DFT code (13 atoms): 86 s on 16 vCPUs (AMD EPYC).", "r²SCAN Fermi sheets at 0 K, with their orbits in a magnetic field, in our DFT code, 2 runs (13 atoms): 143 to 336 s each on 16 vCPUs (Intel Xeon).", "PBEsol Fermi sheets at 295 K, with their orbits in a magnetic field, in our DFT code, in which at least one calculation stopped for want of memory: 435 s on 16 vCPUs (AMD EPYC).", "PBEsol Fermi sheets at 295 K, with their orbits in a magnetic field, in our DFT code (13 atoms): 65 s on 16 vCPUs (AMD EPYC).", "LAK Fermi sheets at 295 K, with their orbits in a magnetic field, in our DFT code, in which at least one calculation stopped for want of memory: 251 s on 16 vCPUs (AMD EPYC).", "LAK Fermi sheets at 295 K, with their orbits in a magnetic field, in our DFT code (13 atoms): 350 s on 16 vCPUs (Intel Xeon).", "HSE06 Fermi sheets at 295 K, with their orbits in a magnetic field, in our DFT code (13 atoms): 1,324 s on 16 vCPUs (Intel Xeon).", "r²SCAN with spin–orbit coupling Fermi sheets at 295 K, with their orbits in a magnetic field, in our DFT code, in which at least one calculation stopped for want of memory: 903 s on 16 vCPUs (Intel Xeon).", "r²SCAN with spin–orbit coupling Fermi sheets at 295 K, with their orbits in a magnetic field, in our DFT code (13 atoms): 362 s on 16 vCPUs (Intel Xeon).", "r²SCAN Fermi sheets at 295 K, for the sum over their triangles, in our DFT code (13 atoms): 979 s on 16 vCPUs (Intel Xeon).", "PBEsol Fermi sheets at 295 K, for the sum over their triangles, in our DFT code (13 atoms): 59 s on 16 vCPUs (AMD EPYC).", "LAK Fermi sheets at 295 K, for the sum over their triangles, in our DFT code, 2 runs (13 atoms): 156 to 1,739 s each on 16 vCPUs (Intel Xeon).", "r²SCAN with spin–orbit coupling Fermi sheets at 295 K, for the sum over their triangles, in our DFT code (13 atoms): 494 s on 16 vCPUs (Intel Xeon).", "r²SCAN with spin–orbit coupling Fermi sheets at 295 K, for the sum over their triangles, in our DFT code, in which at least one calculation stopped for want of memory: 229 s on 16 vCPUs (AMD EPYC).", "r²SCAN with spin–orbit coupling Fermi sheets at 295 K, for the sum over their triangles, in our DFT code (13 atoms): 1,093 s on 32 vCPUs (AMD EPYC)."]}